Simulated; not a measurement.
{"series": "Exchange of hydroxide, oxide or water for C₂H₅NO₂, to give Ti(IV) with 1 × glycinate, at a net charge of q", "what_changes": "the net charge q, by protons", "about": "These values are gathered from the members' own records, and the series may have further members that aren't given here. A pair of members is compared in the methods that have both. The methods disagree on it if two put it in opposite orders, each by more than any stated margin, and it's otherwise too close to tell if one is within that margin. Signs are counted likewise. A percentage is null where the mean size is within the margin. Agreement between methods doesn't show that they're right.", "quantities": [{"quantity": "log₁₀ K of exchange, with 12 outer waters", "methods_and_checks": ["Single points in def2-TZVPD and SMD water, with any CCSD(T) in a local approximation (DLPNO) and near its basis limit, on B3LYP-D4's structures and vibrations of the lowest forms that a learned potential proposed, at 25 °C. Any CCSD(T) has ωB97M-V's outer waters. All methods share their arrangements, which scatter by about 6 kJ/mol a solute, so small differences between members may be chance. We found too few measured constants of this sort to check it. As a rough guide, this is the check of our binding constants. Against 553 binding constants that were measured, or follow from measured constants, ωB97M-V's values with 12 outer waters were 2.5 powers of ten off on average (50% of their mean size), with a mean error of +1.8.", "The local approximation can err more for a metal's oxo ions than for other species. On seven such reactions it was within 0.04 eV of canonical CCSD(T) for four, and off by 1.0, 2.2 and 2.3 powers of ten for the rest, the last being for HMnO₄'s pKa with no outer waters, which it puts at −2.0 against the canonical −4.3 (about 50% off)."], "members": [{"member": "q = +2", "note": "[TiO(H₂O)₅]²⁺ + C₂H₅NO₂ ⇌ [TiO(C₂H₅NO₂)(H₂O)₄]²⁺ + H₂O.", "ωB97M-V": 2.5, "PBE0-D3(BJ)": 2.1, "r²SCAN-D4": 2.7, "CCSD(T)": 2.1}, {"member": "q = 0", "note": "[Ti(OH)₄(H₂O)₂] + C₂H₅NO₂ ⇌ [Ti(C₂H₄NO₂)(OH)₃(H₂O)] + 2 H₂O.", "ωB97M-V": 7.4, "PBE0-D3(BJ)": 7.6, "r²SCAN-D4": 5.7, "CCSD(T)": 8.2}, {"member": "q = −2", "note": "[TiO(OH)₄]²⁻ + C₂H₅NO₂ ⇌ [TiO(C₂H₄NO₂)(OH)₃(H₂O)]²⁻.", "ωB97M-V": 2.1, "PBE0-D3(BJ)": -0.4, "r²SCAN-D4": -0.3, "CCSD(T)": 1.6}], "agreement": {"margin": 0.5, "all methods": {"on_each_member's_sign": {"agree": 2, "disagree": 0, "too_close_to_tell": 1}, "on_each_pair's_order": {"agree": 2, "disagree": 0, "too_close_to_tell": 1}}, "PBE0-D3(BJ) against ωB97M-V": {"on_each_member's_sign": {"agree": 2, "disagree": 0, "too_close_to_tell": 1}, "on_each_pair's_order": {"agree": 2, "disagree": 0, "too_close_to_tell": 1}, "mean_difference": -0.9, "mean_absolute_difference_as_percent_of_the_mean_size": 25.8, "mean_absolute_difference_in_changes_between_members_as_percent_of_their_mean_size": 50.9}, "r²SCAN-D4 against ωB97M-V": {"on_each_member's_sign": {"agree": 2, "disagree": 0, "too_close_to_tell": 1}, "on_each_pair's_order": {"agree": 2, "disagree": 0, "too_close_to_tell": 1}, "mean_difference": -1.3, "mean_absolute_difference_as_percent_of_the_mean_size": 35.8, "mean_absolute_difference_in_changes_between_members_as_percent_of_their_mean_size": 49.1}, "CCSD(T) against ωB97M-V": {"on_each_member's_sign": {"agree": 3, "disagree": 0}, "on_each_pair's_order": {"agree": 2, "disagree": 0, "too_close_to_tell": 1}, "mean_difference": -0.0333, "mean_absolute_difference_as_percent_of_the_mean_size": 14.2, "mean_absolute_difference_in_changes_between_members_as_percent_of_their_mean_size": 24.5}}}, {"quantity": "log₁₀ K of exchange, with no outer waters", "methods_and_checks": ["Single points in def2-TZVPD and SMD water, with any CCSD(T) in a local approximation (DLPNO) and near its basis limit, on B3LYP-D4's structures and vibrations of the lowest forms that a learned potential proposed, at 25 °C. Each species' form was chosen by ωB97M-V, allowing for outer waters, and so needn't be its lowest without them, or in another method. We found too few measured constants of this sort to check it. As a rough guide, this is the check of our binding constants. Against 553 binding constants that were measured, or follow from measured constants, ωB97M-V's values with no outer waters were 9.3 powers of ten off on average (185% of their mean size), with a mean error of +9.3.", "The local approximation can err more for a metal's oxo ions than for other species. On seven such reactions it was within 0.04 eV of canonical CCSD(T) for four, and off by 1.0, 2.2 and 2.3 powers of ten for the rest, the last being for HMnO₄'s pKa with no outer waters, which it puts at −2.0 against the canonical −4.3 (about 50% off)."], "members": [{"member": "q = +2", "note": "[TiO(H₂O)₅]²⁺ + C₂H₅NO₂ ⇌ [TiO(C₂H₅NO₂)(H₂O)₄]²⁺ + H₂O.", "ωB97M-V": 4.3, "PBE0-D3(BJ)": 5.0, "r²SCAN-D4": 4.9, "LC-ωPBE-D3(BJ)": 4.5, "CCSD(T)": 3.9}, {"member": "q = 0", "note": "[Ti(OH)₄(H₂O)₂] + C₂H₅NO₂ ⇌ [Ti(C₂H₄NO₂)(OH)₃(H₂O)] + 2 H₂O.", "ωB97M-V": 8.9, "PBE0-D3(BJ)": 9.2, "r²SCAN-D4": 7.6, "LC-ωPBE-D3(BJ)": 9.8, "CCSD(T)": 9.7}, {"member": "q = −2", "note": "[TiO(OH)₄]²⁻ + C₂H₅NO₂ ⇌ [TiO(C₂H₄NO₂)(OH)₃(H₂O)]²⁻.", "ωB97M-V": 2.9, "PBE0-D3(BJ)": 2.5, "r²SCAN-D4": 2.8, "LC-ωPBE-D3(BJ)": 2.5, "CCSD(T)": 2.3}], "agreement": {"margin": 0.5, "all methods": {"on_each_member's_sign": {"agree": 3, "disagree": 0}, "on_each_pair's_order": {"agree": 3, "disagree": 0}}, "PBE0-D3(BJ) against ωB97M-V": {"on_each_member's_sign": {"agree": 3, "disagree": 0}, "on_each_pair's_order": {"agree": 3, "disagree": 0}, "mean_difference": 0.2, "mean_absolute_difference_as_percent_of_the_mean_size": 8.7, "mean_absolute_difference_in_changes_between_members_as_percent_of_their_mean_size": 18.3}, "r²SCAN-D4 against ωB97M-V": {"on_each_member's_sign": {"agree": 3, "disagree": 0}, "on_each_pair's_order": {"agree": 3, "disagree": 0}, "mean_difference": -0.267, "mean_absolute_difference_as_percent_of_the_mean_size": 12.4, "mean_absolute_difference_in_changes_between_members_as_percent_of_their_mean_size": 31.7}, "LC-ωPBE-D3(BJ) against ωB97M-V": {"on_each_member's_sign": {"agree": 3, "disagree": 0}, "on_each_pair's_order": {"agree": 3, "disagree": 0}, "mean_difference": 0.233, "mean_absolute_difference_as_percent_of_the_mean_size": 9.3, "mean_absolute_difference_in_changes_between_members_as_percent_of_their_mean_size": 21.7}, "CCSD(T) against ωB97M-V": {"on_each_member's_sign": {"agree": 3, "disagree": 0}, "on_each_pair's_order": {"agree": 3, "disagree": 0}, "mean_difference": -0.0667, "mean_absolute_difference_as_percent_of_the_mean_size": 11.2, "mean_absolute_difference_in_changes_between_members_as_percent_of_their_mean_size": 23.3}}}, {"quantity": "the product's shortest bond from the centre to that ligand, in Å", "methods_and_checks": ["B3LYP-D4 in C-PCM water, with no outer waters. Each species' form was chosen by ωB97M-V, allowing for outer waters, and so needn't be its lowest without them, or in another method."], "members": [{"member": "q = +2", "note": "In [TiO(C₂H₅NO₂)(H₂O)₄]²⁺.", "B3LYP-D4": 1.93}, {"member": "q = 0", "note": "In [Ti(C₂H₄NO₂)(OH)₃(H₂O)].", "B3LYP-D4": 2.026}, {"member": "q = −2", "note": "In [TiO(C₂H₄NO₂)(OH)₃(H₂O)]²⁻.", "B3LYP-D4": 2.308}]}]}